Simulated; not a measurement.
{"formula": "DyMn6Ge6", "space_group": "P6/mmm", "property": "orbital make-up of the electronic states", "method": {"name": "r²SCAN, with Löwdin's projections of the states", "program": "our DFT code", "known_error": "In our tests on 61 crystals, our DFT code and VASP agreed within 0.05 eV on a centre and 1 point on a share nine times in ten, but another choice of orbitals often changes a share by 10 to 60% of itself, and typically moves a centre by 0.1 eV, or by 0.3 for an early metal's d and 0.7 for a metal's p."}, "notes": ["Our DFT code projects the states on free atoms' orbitals, made orthogonal by Löwdin's method, and our own script averages over energy, so counts and shares are approximate.", "A shell's centre is the mean energy of the middle 80% of its filled states, over all its element's atoms, and its marks are the means around their 10% and 90% points. Its count includes its share of the bonds, so a formally empty shell has one too.", "Energies are from the Fermi level, and states are counted down to −12 eV, or −17 for Dy 5d, Ge 4s and Ge 4p. A shell may have gaps between its marks, so its centre is a mean and needn't be a level. Weight in a distant band can pull a mark far out, and the centre too.", "Densities of states are of both spins, and are converged to about 5%, except beside narrow peaks and in dips. Those at the Fermi level are averaged over about 0.1 eV, so beside a steep edge they take in its tail.", "The rest of the states lies in shells that aren't named, such as most elements' outer s, or in no orbital, as between the atoms. Most metals' empty p shells aren't projected on, so their neighbours' counts and shares take in part of that weight.", "The d shell of Dy is wide enough to take in part of the neighbours' states, so its weight in the filled states and at the Fermi level can be too high.", "The remaining notes are on the crystal's structure and ground state.", "Dy is calculated as trivalent, with its 4f electrons held in the core, so their moment and levels are left out. Its PAW file is pslibrary's, regenerated with an added f projector that was set by agreement with VASP.", "r²SCAN can give a metal moments that are too large, or that the real one lacks, and can choose the wrong order."], "structure": {"cell": {"a": 5.178, "c": 8.139}, "sites": [["Dy", "1a", 0, 0, 0], ["Mn", "6i", 0.5, 0, 0.2515], ["Ge", "2c", "1/3", "2/3", 0], ["Ge", "2d", "1/3", "2/3", 0.5], ["Ge", "2e", 0, 0, 0.3444]], "relaxed_in": "r²SCAN", "starting_structure": "a measured one from the Crystallography Open Database"}, "values": {"filled_shells": {"Dy 5d": {"electrons_per_atom": 2.5, "centre_eV": -3.15, "lower_mark_eV": -8.9, "upper_mark_eV": -0.6}, "Mn 3d": {"electrons_per_atom": 5.9, "centre_eV": -2.08, "lower_mark_eV": -4.3, "upper_mark_eV": -0.7}, "Ge 4s": {"electrons_per_atom": 1.4, "centre_eV": -8.96, "lower_mark_eV": -11.4, "upper_mark_eV": -4.4}, "Ge 4p": {"electrons_per_atom": 2.9, "centre_eV": -3.52, "lower_mark_eV": -7.4, "upper_mark_eV": -1.1}}, "states_at_the_fermi_level_per_eV_per_atom": 0.25, "mean_states_per_eV_per_atom_in_ranges_from_the_fermi_level": {"−1.5 to 0 eV": 0.92, "−0.3 to 0 eV": 0.35, "0 to 0.3 eV": 0.32, "0 to 1.5 eV": 0.49}, "shares_at_the_fermi_level_percent": {"Mn 3d": 69, "Ge 4p": 18, "Dy 5d": 7, "Ge 4s": 1, "the rest": 5}, "states_at_the_fermi_level_per_eV_per_atom_of_its_element": {"Dy 5d": 0.24, "Mn 3d": 0.38, "Ge 4s": 0.007, "Ge 4p": 0.098}}, "ground_state": {"method": "r²SCAN", "program": "our DFT code", "energy_above_hull_meV_per_atom": 30, "magnetic_order_without_4f_moments": "antiferromagnetic"}, "notes_on_the_results": {"notes": ["Within 1.5 eV of the Fermi level the density of states, per eV and atom and averaged over about 0.1 eV, is highest (1.38) at −0.85 eV. Within 1.5 eV of the Fermi level it is lowest (0.25) at the Fermi level."]}, "run_times": {"this_property": ["Our DFT code, r²SCAN single point with density of states (26 atoms, 192 k-points, 900-point k-mesh for the density of states, spin-polarised): 49 s on 16 vCPUs (AMD EPYC)."]}}